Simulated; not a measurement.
{"formula": "Rb2GeOSe2", "space_group": "C2/m", "property": "effective masses", "method": {"name": "r²SCAN+rVV10 without spin–orbit coupling or phonons, as the bare bands' conductivity masses, averaged over each edge's carriers at 300 K", "program": "The DFT code and BoltzTraP2 26.3.1", "known_error": "In our tests against HSE06 with spin–orbit coupling, r²SCAN's mean masses were 8% off for the electrons of 12 semiconductors and 13% off for the holes of nine, which were mostly too light."}, "notes": ["A carrier's mass is the harmonic mean over directions.", "The distance to the next band is the least at one k-point, among the states within 0.1 eV of the edge.", "Coordinates of k are in the reciprocal axes of the conventional cell.", "The remaining notes are on the crystal's structure and ground state.", "The gap in r²SCAN+rVV10 is typically 20 to 30% too narrow, by our tests."], "structure": {"cell": {"a": 14.153, "b": 6.786, "c": 9.858, "beta": 130.78}, "sites": [["Rb", "4i", 0.0677, 0, 0.309], ["Rb", "4i", 0.2962, 0, 0.187], ["Ge", "4i", 0.3923, 0, 0.8322], ["O", "4g", 0, 0.3112, 0], ["Se", "4i", 0.2031, 0, 0.7631], ["Se", "4i", 0.3924, 0, 0.6006]], "relaxed_in": "r²SCAN+rVV10", "starting_structure": "a calculated one, made by putting other elements into a structure from the Materials Project or the Crystallography Open Database and relaxing it with the learned potential PET-OMat"}, "values": {"electron_mass_mₑ": 0.39, "electron_masses_by_direction_mₑ": {"at 18° from a": 0.29, "at 18° from the normal to the ab plane": 0.37, "along b": 0.65}, "electron_density_of_states_mass_mₑ": 0.4, "effective_density_of_conduction_states_at_300_K_per_cm3": 6.3e+18, "conduction_bottom_at": "Γ", "distance_to_the_next_conduction_band_eV": 1.42, "hole_mass_mₑ": 2.6, "hole_masses_by_direction_mₑ": {"along b": 1.4, "at 3° from c": 3.9, "at 3° from the normal to the bc plane": 5.5}, "hole_density_of_states_mass_mₑ": 3.2, "effective_density_of_valence_states_at_300_K_per_cm3": 1.5e+20, "valence_top_at": "zone-boundary point k = (1, 0, −0.5)", "distance_to_the_next_valence_band_eV": 0.0}, "ground_state": {"method": "r²SCAN+rVV10", "program": "dft", "energy_above_hull_meV_per_atom": 34, "magnetic_order": "none"}, "run_times": {"this_property": ["r²SCAN+rVV10 single point with band energies, 6 runs (12 atoms, 36 k-points): from 11 s (bands at 260 k-points) to 24 s (bands at 320 k-points) on 16 vCPUs, summing to 88 s.", "BoltzTraP2, band interpolation and Boltzmann transport (12 atoms, 6 bands, 661 irreducible k-points): 20 s on 4 vCPUs (Intel Xeon).", "Together these used 25 vCPU-minutes."]}}